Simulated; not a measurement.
{"formula": "MoB2O6", "space_group": "Ibam", "property": "effective masses", "method": {"name": "r²SCAN without spin–orbit coupling or phonons, as the bare bands' conductivity masses, averaged over each edge's carriers at 300 K", "program": "The DFT code and BoltzTraP2 26.3.1"}, "notes": ["A carrier's mass is the harmonic mean over directions.", "The distance to the next band is the least at one k-point, among the states within 0.1 eV of the edge.", "Values are capped at 50 mₑ. A heavier mass is only rough, and the interpolation's noise can make it far too light.", "Coordinates of k are in the reciprocal axes of the conventional cell.", "The remaining notes are on the crystal's structure and ground state.", "The gap in r²SCAN is typically 20 to 30% too narrow, by our tests."], "caution": "Some of these results are doubtful; see the notes after them.", "structure": {"cell": {"a": 4.384, "b": 10.228, "c": 8.941}, "sites": [["Mo", "4a", 0, 0, 0.25], ["B", "8j", 0.1539, 0.1872, 0], ["O", "8j", 0.1673, 0.7994, 0], ["O", "16k", 0.2355, 0.0983, 0.1349]], "relaxed_in": "r²SCAN", "starting_structure": "a calculated one from the Alexandria database"}, "values": {"electron_mass_mₑ": 6.4, "electron_masses_by_direction_mₑ": {"along c": 2.3, "along a": "over 50", "along b": "over 50"}, "electron_density_of_states_mass_mₑ": 16, "effective_density_of_conduction_states_at_300_K_per_cm3": 1.6e+21, "conduction_bottom_at": "near k = (0.34, 0.03, 0)", "distance_to_the_next_conduction_band_eV": 0.0, "hole_mass_mₑ": 2.8, "hole_masses_by_direction_mₑ": {"along c": 1.4, "along b": 3.4, "along a": 19}, "hole_density_of_states_mass_mₑ": 4.7, "effective_density_of_valence_states_at_300_K_per_cm3": 2.5e+20, "valence_top_at": "zone-boundary point k = (0, 1, 0)", "distance_to_the_next_valence_band_eV": 0.13}, "ground_state": {"method": "r²SCAN", "program": "dft", "energy_above_hull_meV_per_atom": 95, "magnetic_order": "none"}, "notes_on_the_results": {"notes": ["The conduction band comes within 0.02 eV of its bottom at the zone-boundary point k = (0, 1, 0) too.", "Electrons, whose edge lies at a point near k = (0.34, 0.03, 0): 2.30 mₑ along c, 55 along a and 80 along b, with a harmonic mean of 6.45. Their band comes within 0.02 eV of that edge at the zone-boundary point k = (0, 1, 0), where the gap counts as direct. Their density-of-states mass, with all bands and valleys, is 15.8 mₑ. At the edge's own wavevector, the next band lies 0.30 eV higher. Among the states within 0.1 eV of the edge, that vertical distance falls to zero."], "on_the_method": {"known_error": "We have no test on bands as narrow as its electrons', whose masses depend strongly on the functional, and whose real carriers often hop as small polarons, while in our tests the holes' masses of nine semiconductors were 13% off HSE06's."}}, "run_times": {"this_property": ["r²SCAN single point with band energies, 2 runs (18 atoms, 48 k-points): 5 s (bands at 2 k-points) and 16 s (bands at 54 k-points) on 4 vCPUs.", "r²SCAN single point with band energies, 4 runs (18 atoms, 48 k-points): from 9 s (bands at 255 k-points) to 24 s (bands at 320 k-points) on 16 vCPUs, summing to 54 s.", "BoltzTraP2, band interpolation and Boltzmann transport (18 atoms, 7 bands, 559 irreducible k-points): 8 s on 4 vCPUs (AMD EPYC).", "Together these used 16 vCPU-minutes."]}}